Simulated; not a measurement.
{"formula": "GeNb2O6", "space_group": "R3", "property": "dielectric response", "method": {"name": "r²SCAN perturbation theory, at 0 K", "program": "dft", "known_error": "In our tests against measurements, in r²SCAN, electronic permittivities over 5, in transition metals' compounds, were typically 16% too high (12 crystals), and static ones over 40 were from 6 to 130% too high, the largest worst (8, mostly measured at room temperature)."}, "notes": ["The indices and the reflectance, at normal incidence, hold well below the gap and above the vibrations, and the polarisability is by Clausius and Mossotti's relation. A single permittivity is a mean over directions, and the single index and the reflectance follow from the mean electronic permittivity. The principal indices are listed lowest first, and the birefringence is their spread.", "Tensors have x along a and y in the plane of a and b, and a Born tensor is that of the atom at its site's listed position, with a row for each direction of the field. An element's sites are numbered in the structure's order.", "The listed frequencies are harmonic, at Γ and transverse, with each degenerate set given once. Stability away from Γ wasn't calculated.", "The static permittivity is for a cell that keeps its shape, so it leaves out any part from a piezoelectric strain.", "The remaining notes are on the crystal's structure and ground state.", "The gap in r²SCAN is typically 20 to 30% too narrow, by our tests."], "caution": "The crystal's structure or ground state is in some doubt; see the notes after the results.", "structure": {"cell": {"a": 10.488, "c": 11.602}, "sites": [["Ge", "3a", 0, 0, 0], ["Ge", "3a", 0, 0, 0.2357], ["Ge", "3a", 0, 0, 0.5684], ["Nb", "9b", 0.0031, 0.657, 0.8131], ["Nb", "9b", 0.017, 0.3392, 0.1092], ["O", "9b", 0.0214, 0.5107, 0.428], ["O", "9b", 0.0514, 0.6772, 0.9641], ["O", "9b", 0.0508, 0.3797, 0.9576], ["O", "9b", 0.0836, 0.1675, 0.113], ["O", "9b", 0.1814, 0.3651, 0.4883], ["O", "9b", 0.194, 0.0979, 0.4863]], "relaxed_in": "r²SCAN", "starting_structure": "a guess, made by putting other elements into another crystal's structure, and relaxing or resizing it with learned potentials"}, "values": {"static_permittivity": 41.7, "electronic_permittivity": 5.21, "ionic_permittivity": 36.5, "refractive_index": 2.28, "principal_refractive_indices": [2.258, 2.294, 2.294], "birefringence": 0.037, "reflectance_below_the_gap": 0.153, "electronic_polarisability_Å3_per_formula_unit": 17.1, "static_permittivity_tensor": [[53.8, 0, 0], [0, 53.8, 0], [0, 0, 17.6]], "electronic_permittivity_tensor": [[5.26, 0, 0], [0, 5.26, 0], [0, 0, 5.1]], "born_charges_e": [{"site": "Ge1", "mean": 2.33, "tensor": [[2.29, 0.01, 0], [-0.01, 2.29, 0], [0, 0, 2.41]]}, {"site": "Ge2", "mean": 2.77, "tensor": [[2.87, 0.03, 0], [-0.03, 2.87, 0], [0, 0, 2.56]]}, {"site": "Ge3", "mean": 2.85, "tensor": [[3.39, 0.02, 0], [-0.02, 3.39, 0], [0, 0, 1.77]]}, {"site": "Nb1", "mean": 7.22, "tensor": [[7.33, 0.45, -0.44], [0.93, 7.11, -0.87], [1.24, 0.16, 7.23]]}, {"site": "Nb2", "mean": 7.22, "tensor": [[6.68, 0.47, -0.22], [0.03, 7.73, 0.94], [-0.63, -0.92, 7.25]]}, {"site": "O1", "mean": -3.03, "tensor": [[-2.57, 2.49, 0.4], [2.4, -5.24, -0.63], [0.47, -0.49, -1.29]]}, {"site": "O2", "mean": -2.71, "tensor": [[-1.5, 0.01, -0.23], [-0.01, -1.13, 0.01], [-0.25, -0.4, -5.51]]}, {"site": "O3", "mean": -2.71, "tensor": [[-1.22, -0.23, 0.28], [-0.13, -1.39, 0.24], [-0.01, 0.55, -5.52]]}, {"site": "O4", "mean": -2.7, "tensor": [[-2.28, 0.02, -0.2], [0.05, -4.02, -0.3], [0.02, -0.02, -1.8]]}, {"site": "O5", "mean": -2.99, "tensor": [[-6.62, -0.1, -0.77], [-0.21, -1.16, -0.05], [-0.76, -0.22, -1.21]]}, {"site": "O6", "mean": -2.94, "tensor": [[-3.76, -0.4, 1.23], [-0.32, -3.66, 0.35], [0.47, 0.13, -1.4]]}], "infrared_active_frequencies_cm-1": [65, 82, 95, 106, 110, 118, 131, 132, 138, 164, 171, 180, 191, 192, 213, 214, 217, 233, 235, 244, 248, 268, 276, 285, 292, 313, 324, 329, 329, 345, 361, 370, 377, 411, 424, 428, 433, 435, 439, 480, 482, 484, 533, 582, 595, 645, 670, 687, 715, 900, 904, 959], "permittivity_that_each_adds": [5.63, 0.0, 0.33, 1.74, 0.3, 0.49, 8.71, 0.02, 0.01, 2.74, 2.07, 0.35, 0.33, 0.0, 0.05, 0.91, 0.43, 4.12, 0.09, 0.99, 0.0, 0.4, 0.07, 0.05, 1.18, 0.29, 0.4, 0.58, 0.45, 0.1, 0.06, 0.01, 0.0, 0.17, 0.04, 0.18, 0.0, 0.05, 0.01, 0.04, 0.84, 0.01, 0.16, 0.0, 0.01, 1.14, 0.06, 0.76, 0.02, 0.0, 0.1, 0.0], "other_optical_frequencies_cm-1": [], "highest_polar_longitudinal_frequency_cm-1": 959}, "ground_state": {"method": "r²SCAN", "program": "dft", "energy_above_hull_meV_per_atom": 72, "magnetic_order": "none"}, "notes_on_the_results": {"notes": ["Of the 36.5 that the ions add to the mean permittivity, 8.71 comes from the vibration at 131 cm⁻¹ (kinetic energy 46% Ge, 34% O and 20% Nb), 5.63 from that at 65 cm⁻¹ (93% Ge) and 4.12 from that at 233 cm⁻¹ (53% O and 39% Nb). The polar vibrations' mean frequency, weighted by what each adds and taken over inverse squares, is 122 cm⁻¹.", "The lowest optical vibration's kinetic energy is 93% Ge, and the highest one's 95% O.", "The remaining notes are on the crystal's structure and ground state.", "Another structure of this formula, one built by analogy with a form of SnNb₂O₆, in space group Cc, lies 55 meV per atom below the crystal."]}, "run_times": {"this_property": ["r²SCAN DFPT Γ-point phonons, permittivity and Born charges with their ground state (27 atoms, 54 k-points, further k-points of its own for the field's response): 3.1 min on 16 vCPUs (Intel Xeon)."]}}